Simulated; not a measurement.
{"formula": "Mg", "space_group": "P6_3/mmc", "property": "the elastic constants, and the bulk, shear and Young's moduli", "method": {"name": "small strains, starting from the crystal as relaxed in rev-vdW-DF2", "program": "VASP 6.6.1", "run_in": "rev-vdW-DF2", "as_run": ["VASP strained the relaxed crystal, in rev-vdW-DF2."], "in_general": "The cell is strained slightly along each independent direction, its atoms are relaxed, and the elastic constants are read from the stresses, in the ground state's own method and magnetic order. The moduli are Hill's means for a dense polycrystal at 0 K. They say how a perfect crystal gives at first, and nothing of when it yields or breaks. Our DFT code, VASP or ABINIT gives the forces and stresses, and our own scripts fit the constants to them. Outside our DFT code they also relax the atoms, and they correct VASP's stress for its cutoff."}, "notes": ["VASP strained the relaxed crystal, in rev-vdW-DF2."], "structure": {"cell": {"a": 3.176, "c": 5.216}, "sites": [["Mg", "2c", "1/3", "2/3", 0.25]], "relaxed_in": "rev-vdW-DF2", "starting_structure": "a measured one from the Crystallography Open Database"}, "values": {"bulk_modulus_in_GPa": 35, "shear_modulus_in_GPa": 17, "Young's_modulus_in_GPa": 44}, "notes_on_the_results": {"notes": ["Elastic constants in GPa (atoms relaxed under strains of about 2%, x along a and y in the plane of a and b): C₁₁ = 59.8, C₁₂ = 27.3, C₁₃ = 20.6, C₃₃ = 60.2, C₄₄ = 16.5.", "A polycrystal, by Hill's mean: bulk modulus 35.2 GPa, shear modulus 17.2 GPa, Young's modulus 44.3 GPa, Poisson's ratio 0.29."]}, "run_times": {"this_calculation": ["The learned potential PET-OMat, finite-difference Hessian to precondition DFT's relaxation, 4 runs (2 atoms): 1 to 11 s each on 4 vCPUs (AMD EPYC), summing to 24 s.", "VASP, rev-vdW-DF2 relaxation in a fixed cell for the elastic constants, 4 runs (2 atoms, 10,816 k-points): from 53 s (1 step) to 7.9 min (3 steps) on 16 vCPUs, summing to 17 min.", "Together these used 4.6 vCPU-hours."]}}